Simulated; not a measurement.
{"formula": "LaNiRu", "space_group": "Imma", "property": "plasma frequency and Fermi velocity", "method": {"name": "r²SCAN", "program": "The DFT code and BoltzTraP2 26.3.1", "known_error": "In our tests on 28 metals, its plasma frequencies missed the measured ones by 13% in the median and were mostly too high, most of all in the magnets Fe and FeSn, at 1.7 and 2.6 times the measured."}, "notes": ["BoltzTraP2 interpolated the bands from 2158 irreducible k-points. The sums over the Fermi surface are at 300 K, without spin–orbit coupling. The plasma frequency is Drude's, unscreened. All electrons are taken to have one mean free path λ, which isn't calculated. Correlations that make electrons heavier are left out.", "These are the figures of the magnetic order that is given, and can change much with that order."], "caution": "The crystal's structure or ground state is in some doubt; see the notes after the results.", "structure": {"cell": {"a": 5.076, "b": 5.319, "c": 7.798}, "sites": [["La", "4e", 0, 0.25, 0.6206], ["Ni", "4a", 0, 0, 0], ["Ru", "4c", 0.25, 0.25, 0.25]], "relaxed_in": "r²SCAN", "starting_structure": "a calculated one from the Open Quantum Materials Database"}, "values": {"plasma_frequency_eV": 3.68, "rms_fermi_velocity_1e5_m_per_s": 3.61, "resistivity_times_mean_free_path_1e-16_ohm_m2": 14.4, "lowest_plasma_frequency_eV": 2.37, "highest_plasma_frequency_eV": 5.29, "resistivity_times_mean_free_path_along_best_axis_1e-16_ohm_m2": 7.77, "resistivity_times_mean_free_path_along_worst_axis_1e-16_ohm_m2": 28.2, "spin_polarisation_of_current_percent": -1}, "ground_state": {"method": "r²SCAN", "program": "dft", "energy_above_hull_meV_per_atom": 0, "magnetic_order": "ferromagnetic", "kind_of_order_is_decided_in_this_method": false}, "notes_on_the_results": {"notes": ["The plasma frequency is 5.29 eV along a, 2.64 along b and 2.37 along c, with a root mean square of 3.68.", "The resistivity times λ is 7.77 × 10⁻¹⁶ Ω m² along a, 22.4 along b and 28.2 along c, with a harmonic mean of 14.4.", "The mean plasma frequency is 2.59 eV for the majority spin and 2.61 eV for the minority spin, which add in squares. In these sums the two spins have 0.30 and 0.40 states per eV and atom, with root-mean-square velocities of 3.91 and 3.37 × 10⁵ m/s. With one relaxation time, the current's spin polarisation is 1%, in favour of the minority spin.", "The remaining notes are on the crystal's structure and ground state.", "The magnetic order is undecided, since the lowest states are too close to rank with confidence. DFT often gives a metal weak moments that the real one lacks, so this one's may not be real."]}, "run_times": {"this_property": ["r²SCAN single point with band energies, 9 runs (6 atoms, 800 k-points, spin-polarised): from 14 s (bands at 125 k-points) to 28 s (bands at 719 k-points) on 16 vCPUs (AMD EPYC), summing to 3.4 min.", "BoltzTraP2, band interpolation and Boltzmann transport, 4 runs (6 atoms): from 8 s (12 bands, 125 irreducible k-points) to 29 s (14 bands, 2,158 irreducible k-points) on 4 vCPUs (Intel Xeon), summing to 56 s.", "Together these used 58 vCPU-minutes."]}}